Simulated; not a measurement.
{"subject": "Diffusion of one W adatom on bare Ge(100), with buckled dimers (p(2×2))", "series": ["Adatoms on bare Ge(100), with buckled dimers (p(2×2)), in which the adatom changes", "W adatoms on bare faces of compounds and semiconductors, in which the substrate changes"], "substrate": "The cell has Ge₅₆H₁₆ and one adatom, in 11.31 × 11.31 Å at 90°, and is 25.2 Å high. The slab was cut from the bulk crystal, with 7 atomic layers and an H-capped back. The lowest 2 layers and their H are held. Its lattice constants are r²SCAN+rVV10's. The p(2×2) buckling stands in for the real face's closely related c(4×2). The clean slab was relaxed in each semilocal method, also from one random shake, after which it distorted by up to 0.13 Å in PBEsol (which lowers the cell by 0.02 eV). Each method keeps its own lowest structure, and the others' began from r²SCAN+rVV10's.", "method": {"r²SCAN+rVV10": "Plane-wave PAW in the DFT code, with a cutoff of 510 eV (the middle of a smooth one), 2 × 2 k-points shifted off Γ, Gaussian smearing of 0.01 eV extrapolated to zero, and a dipole correction. Spin is collinear, with a free moment. Each site and saddle is converged to 0.03 eV/Å on DFT's own forces, and each saddle's DFT curvature along its path is negative or nearly zero, unless a doubt says otherwise. Forces had an SCF tolerance of 1e-6 eV an atom, which is looser than the default. Each energy had the default, and the program's search for lower electronic states.", "rev-vdW-DF2": "Converged in the same way in the same cell, with a cutoff of 510 eV. Its points began at r²SCAN+rVV10's, and it had no search of its own for other sites or paths.", "PBEsol": "Converged in the same way in the same cell, with a cutoff of 510 eV. Its points began at r²SCAN+rVV10's, and it had no search of its own for other sites or paths.", "HSE06+D3(BJ)": "Single points on r²SCAN+rVV10's structures, at 510 eV, with the search for lower electronic states. D3 has its published weights, under which its coefficients can jump along a path, so the barriers are HSE06's without it. Only each route's highest saddle was repeated.", "search": "The learned potential PET-MAD-S v1.6.0, corrected to this case's 681 r²SCAN+rVV10 points, proposed the structures. From 19 unlike places it found 27 sites and traced 239 paths between sites. Exchange with the surface's atoms isn't covered. Every energy here is DFT's, but which sites a saddle joins, and the stability of each point in other directions, rest on that corrected potential. Further rounds let routes stop at minima beneath the surface that lie above the lowest site, but DFT converged no lower route, so the sites and routes are the earlier rounds'.", "left_out": "The energies have no zero-point or thermal part, and no spin–orbit coupling. The cell is neutral, and the surface has no defects but those named."}, "known_errors": ["Against 87 measured barriers on flat faces, mostly of metals, r²SCAN+rVV10's median error is 26% (0.08 eV), more often too high than too low, which misses our mark of 20%. Between cases that share an adatom or a substrate and differ by over 0.1 eV, it has the right order in 169 of 186 pairs, with a mean error of 47% of the mean difference. The measurements have errors too, and those of different laboratories sometimes differ severalfold. Only 9 of them aren't on metals (Ge(001), Si(001), TiO2(110), graphene), and there the median error is 31% (0.09 eV), or 26% in PBEsol.", "Against 26 measured adsorption energies of metal atoms, nearly all on metals, r²SCAN+rVV10's median error is 26% (0.53 eV; always guessing the measured median gives 15%), and it binds too strongly in 21. That misses our mark of 10%.", "A harder search from other starts, begun on another potential, was made for 19 random cases of this sort (4 slower ones, on the less symmetric faces above all, had not ended, and may do worse). It changed 1 of 18 barriers by over 0.03 eV (+0.12 eV), and 3 more had a value in only one of the searches. Rearranged structures are only met by chance, and it met one over 0.1 eV below the usual search's lowest in 4 of those cases. In one its lowest site was 0.1 eV (3%) lower.", "Thicker or wider slabs of this sort weren't tried with an adatom."], "meanings": "An adsorption energy is from the clean slab and the free atom, and is negative where the atom binds. A barrier for hopping is the highest saddle on the lowest route that was found from the adatom's lowest site to a copy of it, less that site's energy. A structure counts as rearranged, and not as a site, if an atom of the slab has left its place, or if the adatom lies over 2 Å below where it would touch the slab from above (by covalent radii).", "doubts": ["Some of these results are doubtful; see the notes after them."], "energies_eV": {"barrier for hopping, in the easiest direction": {"r²SCAN+rVV10": 2.181}, "adsorption energy": {"r²SCAN+rVV10": -5.473}, "adsorption energy in the rearranged structure": {"r²SCAN+rVV10": -6.441}}, "routes_in_r²SCAN+rVV10": {"barrier for hopping, in the easiest direction": "Routes of this height span the whole plane. On the corrected potential one of them has 18 moves, of 0.2, 0.4, 0.2, 2.4, 0.1, 0.2, 0.2, 0.4, 0.4, 0.1, 1.2, 0.1, 0.4, 0.4, 0.2, 0.2, 0.1 and 2.4 Å, and advances by (5.7, -5.7) Å. A move of under 0.3 Å is the surface's own rearrangement, such as a dimer's flip."}, "sites_and_saddles_in_r²SCAN+rVV10": {"lowest site": {"nearest_neighbours_A": "1 Ge at 2.33, 1 Ge at 2.39, 1 Ge at 2.55, 1 Ge at 2.58, 1 Ge at 2.62, 1 Ge at 2.63, 1 Ge at 2.72", "height_over_the_clean_slab's_outermost_atom_A": -0.55, "most_displaced_atom_of_the_slab": "Ge, by 1.14 Å, with its neighbours 1 Ge at 2.53, 1 Ge at 2.60, 1 W at 2.63 Å", "adatom's_Bader_charge_e": 0.42, "adatom's_Hirshfeld_moment_muB": 0.0, "highest_filled_and_lowest_empty_level_at_the_sampled_k_points_from_the_vacuum_eV": {"r²SCAN+rVV10": [-5.09, -4.39]}, "atoms_around_the_adatom_A": "W 0.00 0.00 0.00; Ge -2.20 -0.77 0.07; Ge -0.98 1.84 -1.17; Ge 1.78 -1.37 -1.20; Ge 0.96 2.30 0.67; Ge 0.16 -0.06 -2.61; Ge 0.20 -2.58 0.47; Ge 2.67 0.34 0.45"}, "saddle of the hop": {"energy_over_the_lowest_site_eV": 2.181, "nearest_neighbours_A": "1 Ge at 2.42, 1 Ge at 2.44, 1 Ge at 2.49", "height_over_the_clean_slab's_outermost_atom_A": 0.63, "most_displaced_atom_of_the_slab": "Ge, by 0.66 Å", "adatom's_Bader_charge_e": 0.41, "adatom's_Hirshfeld_moment_muB": 2.68, "cell's_moment_muB": 3.0, "adatom's_rough_share_of_the_motion_along_the_path": 0.84, "atoms_around_the_adatom_A": "W 0.00 0.00 0.00; Ge 1.66 1.50 -0.91; Ge -0.51 0.38 -2.36; Ge -1.61 -1.76 -0.73; Ge 3.25 -0.54 -0.51; Ge 0.23 -3.22 -1.50; Ge 2.33 -2.21 -2.18; Ge 0.88 -1.01 -3.80"}, "other site 1": {"energy_over_the_lowest_site_eV": 0.255, "nearest_neighbours_A": "1 Ge at 2.45, 1 Ge at 2.46, 1 Ge at 2.49, 1 Ge at 2.50, 1 Ge at 2.58, 1 Ge at 2.59", "height_over_the_clean_slab's_outermost_atom_A": -0.12, "most_displaced_atom_of_the_slab": "Ge, by 1.04 Å, with its neighbours 2 Ge at 2.53, 1 Ge at 2.60 Å", "adatom's_Bader_charge_e": 0.55, "adatom's_Hirshfeld_moment_muB": 0.93, "cell's_moment_muB": 2.0, "highest_filled_and_lowest_empty_level_at_the_sampled_k_points_from_the_vacuum_eV": {"r²SCAN+rVV10": [-4.96, -4.43], "HSE06+D3(BJ)": [-5.03, -4.2]}, "atoms_around_the_adatom_A": "W 0.00 0.00 0.00; Ge 0.44 2.40 -0.18; Ge 2.42 0.41 -0.20; Ge -2.45 -0.47 -0.12; Ge -0.46 -2.45 -0.07; Ge -1.39 1.23 -1.79; Ge 1.28 -1.39 -1.76; Ge -0.01 -0.05 -3.30"}, "other site 2": {"energy_over_the_lowest_site_eV": 0.398, "nearest_neighbours_A": "2 Ge at 2.46, 2 Ge at 2.50, 2 Ge at 2.59", "height_over_the_clean_slab's_outermost_atom_A": -0.07, "most_displaced_atom_of_the_slab": "Ge, by 0.68 Å", "adatom's_Bader_charge_e": 0.51, "adatom's_Hirshfeld_moment_muB": 1.13, "cell's_moment_muB": 2.0, "highest_filled_and_lowest_empty_level_at_the_sampled_k_points_from_the_vacuum_eV": {"r²SCAN+rVV10": [-4.64, -4.41]}, "atoms_around_the_adatom_A": "W 0.00 0.00 0.00; Ge 0.49 2.41 -0.17; Ge -0.49 -2.41 -0.17; Ge 2.48 0.28 -0.13; Ge -2.48 -0.28 -0.13; Ge -1.30 1.35 -1.78; Ge 1.30 -1.35 -1.78; Ge 0.00 0.00 -3.31"}, "rearranged structure": {"energy_over_the_lowest_site_eV": -0.968, "place": "beneath the surface", "nearest_neighbours_A": "1 Ge at 2.42, 2 Ge at 2.51, 2 Ge at 2.58", "height_over_the_clean_slab's_outermost_atom_A": -2.53, "most_displaced_atom_of_the_slab": "Ge, by 2.41 Å, with its neighbours 1 Ge at 2.42, 1 W at 2.42 Å", "adatom's_Bader_charge_e": 0.53, "adatom's_Hirshfeld_moment_muB": 0.0, "highest_filled_and_lowest_empty_level_at_the_sampled_k_points_from_the_vacuum_eV": {"r²SCAN+rVV10": [-4.98, -4.41]}, "atoms_around_the_adatom_A": "W 0.00 0.00 0.00; Ge 1.67 -1.68 0.46; Ge 0.55 2.11 1.24; Ge -2.11 -0.55 1.25; Ge 1.41 1.11 -1.85; Ge -1.11 -1.42 -1.85; Ge 2.14 0.31 2.00; Ge -0.32 -2.14 2.01; Ge -1.78 1.78 1.87; Ge -2.63 2.63 -0.41; Ge -2.66 -3.03 -0.78; Ge 3.03 2.66 -0.78; Ge 1.98 -1.97 3.08"}}, "clean_surface": {"band_edges_on_a_Γ_centred_2x2_mesh_from_the_vacuum_eV": {"r²SCAN+rVV10": [-4.95, -4.65], "HSE06+D3(BJ)": [-5.05, -4.41]}, "the_same_at_the_k_points_of_the_adatom's_runs,_which_can_miss_the_edges": {"r²SCAN+rVV10": [-5.0, -4.58], "HSE06+D3(BJ)": [-5.1, -4.34]}}, "free_atom": {"moment_muB": {"r²SCAN+rVV10": 6.0, "rev-vdW-DF2": 6.0, "PBEsol": 6.0, "HSE06+D3(BJ)": 6.0}, "note": "Each is that method's lowest state, while the real atom has 4 unpaired electrons (by ASE's table)."}, "notes_on_the_results": {"doubts": ["The search in r²SCAN+rVV10 ended with a site or path that DFT hadn't converged and that might change a barrier.", "The search in r²SCAN+rVV10 stopped at its limit of paths or time, with rival routes untraced, so a barrier may be too high, and the direction that is called the easiest is only the easiest that was found.", "r²SCAN+rVV10 converged on a lower saddle than the one given, which the search's last paths don't include, so it may have missed a lower route.", "The search met a structure in which the atom has gone beneath the surface, or displaced or reacted with its atoms, and which is 0.97 eV lower in r²SCAN+rVV10. So any barriers are those of a metastable adatom, and the barrier to that structure, which wasn't calculated, may be lower.", "In r²SCAN+rVV10 a path between sites that is lower than the hop leads down into a rearranged structure, on the corrected potential. It wasn't counted as a hop, so the atom may well sink or react before it hops, and no rates are given.", "At the lowest site the atom lies within the top layers, with six or more of their atoms around it, so it is no ordinary adatom.", "At the lowest site an atom far from the adatom has moved by 0.9 Å, so its energy probably depends on the cell's size.", "At the rearranged structure an atom far from the adatom has moved by 1.0 Å, so its energy probably depends on the cell's size.", "In r²SCAN+rVV10 the saddle of the hop has partly filled or nearly touching levels, so the energy and moment there may depend on the cell and the k-mesh, and no polaron was sought.", "In r²SCAN+rVV10 the spin differs between a site and its saddle. The barrier assumes that it changes freely, and a crossing of the two states elsewhere on the path could lie higher."]}, "run_times": ["r²SCAN+rVV10 relaxation of a clean slab (72 atoms): 146 s on 16 vCPUs (AMD EPYC).", "search for sites and paths on the learned potential PET-MAD-S v1.6.0 (73 atoms): 1,012 s on 8 vCPUs (Intel Xeon).", "r²SCAN+rVV10 single points that steer the search in the DFT code, 78 runs (73 atoms): 87 to 4,116 s each on 16 vCPUs (AMD EPYC, AMD EPYC 9755, Intel Xeon, Intel Xeon 6975P-C, Intel Xeon Platinum 8175M, Intel Xeon Platinum 8488C).", "search for sites and paths on the learned potential PET-MAD-S v1.6.0, corrected to the DFT points so far, 23 runs (73 atoms): 527 to 11,969 s each on 16 vCPUs (AMD EPYC, Intel Xeon).", "r²SCAN+rVV10 points that settle a minimum, and its search for lower states, in the DFT code, 10 runs (73 atoms): 522 to 3,185 s each on 16 vCPUs (AMD EPYC, AMD EPYC 9755, Intel Xeon, Intel Xeon Platinum 8488C).", "r²SCAN+rVV10 points that settle a saddle, and its search for lower states, in the DFT code, 22 runs (73 atoms): 251 to 5,776 s each on 16 vCPUs (AMD EPYC, AMD EPYC 9755, Intel Xeon, Intel Xeon 6975P-C).", "r²SCAN+rVV10 single points that steer the search in the DFT code, 49 runs (73 atoms): 18 to 38 s each on one H100.", "r²SCAN+rVV10 points that settle a saddle, and its search for lower states, in the DFT code, 17 runs (73 atoms): 49 to 634 s each on one H100.", "r²SCAN+rVV10 points that settle a minimum, and its search for lower states, in the DFT code, 7 runs (73 atoms): 46 to 118 s each on one H100.", "r²SCAN+rVV10 single point of a clean slab, with the search for lower states, in the DFT code (72 atoms): 133 s on 16 vCPUs (AMD EPYC).", "r²SCAN+rVV10 states of a free atom in the DFT code (1 atoms): 32 s on 8 vCPUs (AMD EPYC).", "r²SCAN+rVV10 single point of a clean slab, for its band edges, in the DFT code (72 atoms): 8 s on one H100.", "rev-vdW-DF2 relaxation of a clean slab, 2 runs (72 atoms): 37 to 147 s each on 16 vCPUs (AMD EPYC).", "rev-vdW-DF2 single point of a clean slab, with the search for lower states, in the DFT code (72 atoms): 95 s on 16 vCPUs (AMD EPYC).", "rev-vdW-DF2 states of a free atom in the DFT code (1 atoms): 27 s on 8 vCPUs (AMD EPYC).", "rev-vdW-DF2 points that settle a minimum, and its search for lower states, in the DFT code (73 atoms): 61 s on one H100.", "PBEsol relaxation of a clean slab, 2 runs (72 atoms): 24 to 127 s each on 16 vCPUs (AMD EPYC).", "PBEsol single point of a clean slab, with the search for lower states, in the DFT code (72 atoms): 81 s on 16 vCPUs (AMD EPYC).", "PBEsol states of a free atom in the DFT code (1 atoms): 14 s on 8 vCPUs (AMD EPYC).", "PBEsol points that settle a minimum, and its search for lower states, in the DFT code (73 atoms): 50 s on one H100.", "HSE06+D3(BJ) single point of a clean slab, with the search for lower states, in the DFT code (72 atoms): 41 s on one H200.", "HSE06+D3(BJ) states of a free atom in the DFT code (1 atoms): 36 s on 8 vCPUs (AMD EPYC).", "HSE06+D3(BJ) single point of a clean slab, for its band edges, in the DFT code (72 atoms): 12 s on one H200.", "HSE06+D3(BJ) single points, with the search for lower states, in the DFT code (73 atoms): 58 s on one H100."]}